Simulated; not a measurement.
{"step": "Al(N(CH3)2)2I* → Al(N(CH3)2)2* + I*", "face": "Al₃Ta(110)", "about": "Part of a network of reactions for the thermal atomic layer deposition of Al3Ta on itself. The slab was cut from the crystal at rev-vdW-DF2's lattice (a = 3.846, c = 8.550 Å), and is 8.1 Å thick, with its lowest 57% of atoms held and Al outermost. In rev-vdW-DF2 it had the lowest surface energy of 23 endings of 9 low-index faces that aren't polar, each in its smallest cell, at chemical potentials midway between those of the film's equilibria with its two neighbouring solids. In rev-vdW-DF2's tests of this slab with Cl, CO and an adatom, a finer k-mesh than the energies' moved an energy of adsorption by up to 0.01 eV (0.7%), a wider cell (where the site was the same) by 0.01 eV (0.6%), and more held layers by 0.04 eV (2.3%), where the percentages are of those energies' mean size.", "method": "Plane-wave PAW DFT in our DFT code. rev-vdW-DF2 made the structures and vibrations, from starts that learned potentials proposed, and r²SCAN+rVV10, optB88-vdW and RPBE are single points on those structures. optB88-vdW is close kin to rev-vdW-DF2, so their agreement shows little, and RPBE has no dispersion, so it binds large fragments too weakly. A star marks what is adsorbed. Each fragment is alone in its cell on a clean face, where a film that grows is crowded and rough. Energies are electronic, with no zero-point energy unless they say so. The slab is Al66Ta18, with its lowest 48 atoms held, in a cell of 1.40 nm² by 25 Å, with a dipole correction. Its k-mesh is 2×2 shifted for structures and 3×3 for energies, which are extrapolated from a Gaussian smearing of 0.2 eV. Each energy had a search for lower electronic states. rev-vdW-DF2's also tested for a magnet, and the other methods have spin only where it found one. Wavenumbers are with the slab held still, so by the reduced mass the stretch of a bond to one of its atoms is too low, by up to about half where that atom is much the lighter. Reactants and products are each at their lowest found, and apart, from runs that aren't among those timed here. Free molecules and solids were relaxed in rev-vdW-DF2 too, in cells and meshes of their own, and each method has one cutoff for them and the slab. Atoms count as bonded within 1.22 times the sum of their covalent radii plus 0.1 Å, and hollows of different stacking aren't told apart.", "search": "The learned potential PET-MAD began 18 scans and 40 guesses with the bonds half made, and refined the lowest, which it also tried at 24 other places. Another learned potential climbed from 32 copies of the lowest tops. DFT tried 2 of the lowest paths, and a lower one may exist. Moves between sites and conformers are taken to be faster than the step. One calculator jumped between all these structures, which is the likely cause of any warning on its trajectory's energy.", "known_errors": ["Against 15 barriers of small molecules on Ru, Rh, Ir and NiAl, derived from measurements (three are those of functionals that match molecular beams, one of them RPBE), the mean absolute error was 0.41 eV (46% of the mean size) in rev-vdW-DF2, 0.50 (55%) in r²SCAN+rVV10, 0.35 (39%) in optB88-vdW and 0.16 (18%) in RPBE. On average rev-vdW-DF2 put the 7 from the gas 0.56 eV (77%) too low, the 5 splittings on the surface 0.29 eV (31%) too low and the 3 recombinations 0.28 eV (22%) too high. In rev-vdW-DF2, 29 differences between them of over 0.2 eV (0.87 on average) were 58% off, and 86% had the right sign. So rev-vdW-DF2 missed our pass mark (0.2 eV and 25%, with differences under 50% off and 85% right in sign). RPBE met it. Trends between faces are barely tested. No measured case had a halogen, a precursor or a large ligand, or was on Mo or a silicide.", "In all 26 whole reactions that were checked against tabulated enthalpies (of metal halides, carbonyls and RuO₄), all four methods put the way from the gaseous precursor to the film too far uphill, by a mean 1.6 to 1.9 eV a molecule (47% to 57% of the mean size). Their spread doesn't show this error, and how it's shared among the steps is unknown.", "A random 162 steps were searched again on PET-MAD alone, about three times as hard and from another seed. In rev-vdW-DF2 its top was over 0.1 eV lower (about 14% of a typical barrier) in 24, and that much higher in 11. Only 10 of the lower ones were converged saddles that lead to the products, and those were at most 0.5 eV lower.", "As a test of the program alone, VASP made r²SCAN+rVV10 single points on the same structures for 1099 steps of smaller fragments without spin. Its barriers differed from our DFT code's by a mean 0.004 eV (0.6% of their mean size), and by at most 0.03."], "outcome": "The top is a saddle that was converged on DFT's forces, with a negative curvature along its mode. DFT relaxations from its two sides gave the structures before and after it. Those could stop at 0.05 eV/Å, so either may be a shelf and no true minimum.", "top_above_the_reactants_eV": {"rev-vdW-DF2": 0.45, "r²SCAN+rVV10": 0.53, "optB88-vdW": 0.45, "RPBE": 0.32, "range": "0.21 eV, 48% of their mean size (0.08 eV without RPBE)"}, "top_above_the_free_molecule_eV": {"rev-vdW-DF2": -2.77, "r²SCAN+rVV10": -2.88, "optB88-vdW": -2.78, "RPBE": -1.25, "range": "1.63 eV, 67% of their mean size (0.11 eV without RPBE)", "signs": "agree"}, "reaction_energy_eV": {"rev-vdW-DF2": 0.48, "r²SCAN+rVV10": 0.57, "optB88-vdW": 0.52, "RPBE": 0.21, "range": "0.36 eV, 81% of their mean size (0.09 eV without RPBE)", "signs": "agree"}, "rates": {"about": "By transition-state theory, at kT/h over the highest in free energy of the top and the two sides, with no tunnelling, diffusion or count of equivalent paths. Where two fragments meet, a constant is per site, and is to be multiplied by both coverages. The adsorbate's atoms vibrate harmonically on a rigid slab, with imaginary modes and those under 50 cm⁻¹ raised to that, which understates the entropy of what is loosely bound.", "°C": [200, 300, 400], "forward": {"rev-vdW-DF2_zero_point_change_to_the_top_eV": -0.03, "rev-vdW-DF2_prefactor_over_the_top_at_300_°C_per_s": "5.4e+12", "log10_rate_constant_per_s": {"rev-vdW-DF2": [8.3, 9.1, 9.7], "r²SCAN+rVV10": [7.4, 8.3, 9.0], "optB88-vdW": [8.2, 9.0, 9.6], "RPBE": [9.6, 10.2, 10.6], "range": [2.2, 1.9, 1.6], "range_without_RPBE": [0.9, 0.8, 0.7]}}, "backward": {"rev-vdW-DF2_zero_point_change_to_the_top_eV": 0.01, "rev-vdW-DF2_prefactor_over_the_top_at_300_°C_per_s": "5.4e+11", "log10_rate_constant_per_s": {"rev-vdW-DF2": [12.0, 11.9, 11.9], "r²SCAN+rVV10": [12.0, 12.0, 11.9], "optB88-vdW": [12.3, 12.2, 12.1], "RPBE": [10.5, 10.7, 10.8], "range": [1.8, 1.5, 1.3], "range_without_RPBE": [0.3, 0.3, 0.2]}}, "from_the_gas": {"about": "Of an ideal gas that is trapped at every collision, and then either leaves or takes this step, on 15 sites a nm².", "collisions_per_site_and_s_at_10_Pa": [5200.0, 4700.0, 4400.0], "log10_chance_per_collision": {"rev-vdW-DF2": [0.0, 0.0, 0.0], "r²SCAN+rVV10": [0.0, 0.0, 0.0], "optB88-vdW": [0.0, 0.0, 0.0], "RPBE": [0.0, 0.0, 0.0], "range": [0.0, 0.0, 0.0], "range_without_RPBE": [0.0, 0.0, 0.0]}}}, "in_rev-vdW-DF2": {"apart": {"Al(N(CH3)2)2I*": "Al to 4 Al and 1 Ta; N to 1 Al (×2)", "Al(N(CH3)2)2*": "Al to 4 Al and 1 Ta; N to 1 Al (×2)", "I*": "I to 2 Al"}, "along_the_path": {"before": {"eV_against_the_top_on_the_structures_mesh": -0.12, "parting_Al1–I20_Å": 2.82, "bonded": "Al to 3 Al and 1 Ta; N to 1 Al (×2); I to 1 Al"}, "top": {"eV_against_the_top_on_the_structures_mesh": 0.0, "parting_Al1–I20_Å": 3.92, "bonded": "Al to 4 Al and 1 Ta; N to 1 Al (×2); I to 1 Al"}, "after": {"eV_against_the_top_on_the_structures_mesh": -0.11, "parting_Al1–I20_Å": 5.47, "bonded": "Al to 4 Al and 1 Ta; N to 1 Al (×2); I to 1 Al"}}, "at_the_top": {"bonds_to_the_slab_Å": {"Al1–Ta(s)": [2.61], "Al1–Al(s)": [2.79, 2.81, 2.84, 3.08], "N6–Al(s)": [2.12], "N15–Al(s)": [2.12], "I20–Al(s)": [2.75]}, "own_bonds_Å": {"Al1–N6": 1.96, "C2–N6": 1.48, "N6–C7": 1.48, "Al1–N15": 1.96, "C11–N15": 1.48, "N15–C16": 1.48}, "bader_charge_e": "not given, as its basins were doubtful", "work_function_eV": {"clean": 4.01, "with_it": 3.54}, "d_band_centre_of_the_bonded_atoms_when_clean_eV": 0.47, "largest_move_of_a_slab_atom_Å": 0.2, "wavenumbers_cm-1": "19i 34 79 89 92 110 117 142 161 186 189 200 231 244 249 270 281 292 345 366 402 422 497 531 879 881 1014 1015 1072 1073 1085 1089 1133 1135 1200 1203 1384 1385 1407 1411 1414 1415 1429 1432 1434 1438 1451 1455 2879 2884 2899 2901 2940 2943 2954 2956 2959 2965 3009 3015", "structure_Å": "Al1 0.00 0.00 1.34; C2 0.82 -2.33 3.06; H3 1.64 -3.06 3.20; H4 0.54 -1.93 4.05; H5 -0.05 -2.86 2.65; N6 1.27 -1.26 2.14; C7 2.46 -0.60 2.72; H8 2.23 -0.16 3.71; H9 3.28 -1.33 2.87; H10 2.83 0.19 2.05; C11 -2.12 1.49 2.93; H12 -1.96 1.02 3.91; H13 -2.86 0.88 2.39; H14 -2.53 2.50 3.08; N15 -0.86 1.56 2.16; C16 0.08 2.42 2.92; H17 -0.31 3.45 3.01; H18 1.07 2.48 2.42; H19 0.24 2.02 3.94; I20 -3.04 -2.06 2.72; Ta(s) 0.17 0.07 -1.27; Al(s) 1.58 -2.03 0.19; Al(s) -1.20 2.23 0.17; Al(s) -1.23 -2.13 -0.08; Al(s) 1.59 2.21 -0.10; Al(s) -3.91 -2.06 0.11"}}, "notes": ["No barrier was sought between the gas and its adsorbed state.", "In rev-vdW-DF2, r²SCAN+rVV10, optB88-vdW the top lies below the reactants or the products, so the barrier is only the rise to the higher of those."], "run_times": ["a search for a fragment's poses with the learned potential PET-MAD (104 atoms): 599 s on 16 vCPUs (AMD EPYC).", "a search for a step's saddles with the learned potential PET-MAD (104 atoms): 901 s on 16 vCPUs (AMD EPYC).", "rev-vdW-DF2 search for a saddle and its ends in our DFT code, with the learned potential PET-MAD choosing the steps (104 atoms): 974 s on 16 vCPUs (AMD EPYC).", "rev-vdW-DF2 relaxation of a slab in our DFT code (84 atoms): 35 s on 16 vCPUs (AMD EPYC).", "rev-vdW-DF2 single point on a slab in our DFT code, with a search for lower electronic states, 3 runs (84 to 104 atoms): 18 to 243 s each on 16 vCPUs (AMD EPYC).", "r²SCAN+rVV10 single point on a slab in our DFT code, with a search for lower electronic states, 2 runs (84 to 104 atoms): 126 to 137 s each on 16 vCPUs (AMD EPYC).", "optB88-vdW single point on a slab in our DFT code, with a search for lower electronic states, 2 runs (84 to 104 atoms): 29 to 196 s each on 16 vCPUs (AMD EPYC, Intel Xeon).", "RPBE single point on a slab in our DFT code, with a search for lower electronic states, 2 runs (84 to 104 atoms): 28 to 50 s each on 16 vCPUs (AMD EPYC).", "searches for saddles and their ends with a learned potential, and not DFT (104 atoms): 58 s on one shared H100.", "rev-vdW-DF2 force constants of an adsorbate by finite differences in our DFT code, 4 runs (104 atoms): 749 to 1,185 s each on 16 vCPUs (Intel Xeon)."]}